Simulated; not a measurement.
{"formula": "Mg3Pt12Zn", "space_group": "P4/mmm", "property": "plasma frequency and Fermi velocity", "method": {"name": "r²SCAN", "program": "The DFT code and BoltzTraP2 26.3.1", "known_error": "In our tests on 28 metals, its plasma frequencies missed the measured ones by 13% in the median and were mostly too high, most of all in the magnets Fe and FeSn, at 1.7 and 2.6 times the measured."}, "notes": ["BoltzTraP2 interpolated the bands from 10008 irreducible k-points. The sums over the Fermi surface are at 300 K, without spin–orbit coupling. The plasma frequency is Drude's, unscreened. All electrons are taken to have one mean free path λ, which isn't calculated. Correlations that make electrons heavier are left out."], "structure": {"cell": {"a": 3.922, "c": 15.67}, "sites": [["Mg", "1a", 0, 0, 0], ["Mg", "2g", 0, 0, 0.2518], ["Pt", "1c", 0.5, 0.5, 0], ["Pt", "1d", 0.5, 0.5, 0.5], ["Pt", "2h", 0.5, 0.5, 0.251], ["Pt", "4i", 0, 0.5, 0.1256], ["Pt", "4i", 0, 0.5, 0.3772], ["Zn", "1b", 0, 0, 0.5]], "relaxed_in": "r²SCAN", "starting_structure": "a calculated one from the Alexandria database"}, "values": {"plasma_frequency_eV": 5.78, "rms_fermi_velocity_1e5_m_per_s": 4.48, "resistivity_times_mean_free_path_1e-16_ohm_m2": 7.53, "lowest_plasma_frequency_eV": 5.38, "highest_plasma_frequency_eV": 5.97, "resistivity_times_mean_free_path_along_best_axis_1e-16_ohm_m2": 7.08, "resistivity_times_mean_free_path_along_worst_axis_1e-16_ohm_m2": 8.62}, "ground_state": {"method": "r²SCAN", "program": "dft", "energy_above_hull_meV_per_atom": 0, "magnetic_order": "none"}, "notes_on_the_results": {"notes": ["The plasma frequency is 5.97 eV in the ab plane and 5.38 along c, with a root mean square of 5.78. On their own k-mesh, these sums have 0.96 states per eV and atom at the Fermi level.", "The resistivity times λ is 7.08 × 10⁻¹⁶ Ω m² in the ab plane and 8.62 along c, with a harmonic mean of 7.53."]}, "run_times": {"this_property": ["r²SCAN single point with band energies, 33 runs (16 atoms, 196 k-points): from 10 s (bands at 98 k-points) to 76 s (bands at 667 k-points) on 16 vCPUs, summing to 22 min.", "BoltzTraP2, band interpolation and Boltzmann transport, 5 runs (16 atoms, 14 bands): from 4 s (44 irreducible k-points) to 16 s (1,377 irreducible k-points) on 4 vCPUs (AMD EPYC), summing to 40 s.", "BoltzTraP2, band interpolation and Boltzmann transport, 2 runs (16 atoms, 14 bands): 67 s (3,750 irreducible k-points) and 10 min (10,008 irreducible k-points) on 32 vCPUs (AMD EPYC).", "Together these used 12 vCPU-hours."]}}